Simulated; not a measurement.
{"formula": "Ca2Ge2Sb", "space_group": "P4/mbm", "property": "Mössbauer parameters", "of": {"nucleus": "121Sb"}, "method": {"name": "r²SCAN+rVV10", "program": "dft", "known_error": "In our tests its isomer shifts missed 16 measured ones by 0.5 mm/s on average, and its quadrupole couplings missed 83 measured ones of various elements, three of them Sb's, by 10% in the median."}, "notes": ["The parameters are for atoms at rest. Velocities are for the γ ray of 37.13 keV. The coupling is eQVzz, for the ground level's tabulated quadrupole moment Q of −543 mb (Stone, IAEA, INDC(NDS)-0833, 2021).", "The isomer shift is against InSb, from the density at the nucleus by a straight line that is fitted to the measured shifts of 16 sites. In our tests that line put InSb itself at +0.47 mm/s, and not at zero. How well it ranks similar crystals hasn't been tested.", "Spin–orbit coupling is left out, which can move the gradients at and beside Sb. In our tests it moved some heavy elements' by next to nothing, and Bi's in Bi₂Se₃ by over half."], "values": {"sites": {"Sb": {"isomer_shift_mm_per_s": -2.49, "quadrupole_coupling_mm_per_s": 15.69, "Vzz_1e21_V_per_m2": -35.8, "asymmetry": 0, "Vzz_axis": "along c"}}}, "structure": {"cell": {"a": 7.509, "c": 4.358}, "sites": [["Ca", "4g", 0.1786, 0.6786, 0], ["Ge", "4h", 0.3832, 0.8832, 0.5], ["Sb", "2b", 0, 0, 0.5]], "relaxed_in": "r²SCAN+rVV10", "starting_structure": "a calculated one from the Alexandria database"}, "ground_state": {"method": "r²SCAN+rVV10", "program": "dft", "energy_above_hull_meV_per_atom": 109, "magnetic_order": "none"}, "notes_on_the_results": {"notes": ["By Löwdin's projections, Sb's valence shell holds 1.71 s and 3.32 p electrons, of which the p orbital along the axis of Vzz holds 1.40 electrons, and the two across it 0.96 each on average. These counts move charge from anions to cations, so they compare only between sites with like neighbours, and to about 0.03 electron. In our tests such counts followed large changes of a gradient, but not always those of about 10%. In a few test crystals an s electron was worth about −19 mm/s of shift, and a p electron +1."]}, "run_times": {"this_property": ["r²SCAN+rVV10 single point with electric field gradients, 2 runs (10 atoms): 12 s (720 k-points) and 19 s (1,620 k-points) on 16 vCPUs (AMD EPYC).", "r²SCAN+rVV10 single point (10 atoms, 350 k-points): 29 s on 4 vCPUs (AMD EPYC).", "Together these used 10 vCPU-minutes."]}}